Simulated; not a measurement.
{"formula": "K3Y2PuS6", "space_group": "C2/m", "property": "band gap", "method": {"name": "HSE06, without phonons or spin–orbit coupling", "program": "dft", "known_error": "We have no test on such magnets, and in our tests on four magnetic dioxides of actinides HSE06 missed the measured gap by 0.3 eV on average."}, "notes": ["The least direct gap is taken within one spin.", "Spin–orbit coupling, which is left out, splits a partly filled f shell, and may change this gap markedly.", "Coordinates of k are in the reciprocal axes of the conventional cell.", "The remaining notes are on the crystal's structure and ground state.", "A partly filled 5f shell has several states in r²SCAN, and a calculation can end in one that is up to 0.1 eV per atom above the lowest, with another gap and another ranking of the magnetic orders.", "r²SCAN puts the filled 5f levels of plutonium too high and the empty ones too low, so the real gap may be much wider than r²SCAN's.", "r²SCAN+rVV10 can choose the wrong magnetic order, or give one to a crystal that really has none."], "caution": "The crystal's structure or ground state is in some doubt; see the notes after the results.", "values": {"band_gap_eV": 2.48, "gap_type": "indirect", "valence_top_at": "Γ", "conduction_bottom_at": "zone-boundary point k = (0, 1, 0)", "least_direct_gap_eV": 2.79, "least_direct_gap_at": "zone-boundary point k = (0, 1, 0)", "band_gap_with_spin_orbit_eV": null}, "structure": {"cell": {"a": 7.053, "b": 12.169, "c": 7.624, "beta": 107.96}, "sites": [["K", "2a", 0, 0, 0], ["K", "4g", 0, 0.3338, 0], ["Y", "4h", 0, 0.1666, 0.5], ["Pu", "2d", 0, 0.5, 0.5], ["S", "4i", 0.2295, 0, 0.7052], ["S", "8j", 0.2378, 0.331, 0.7049]], "relaxed_in": "r²SCAN+rVV10", "starting_structure": "a calculated one from the Alexandria database"}, "ground_state": {"method": "r²SCAN+rVV10", "program": "dft", "energy_above_hull_meV_per_atom": 1, "band_gap_eV": 0.98, "band_gap_with_spin_orbit_eV": 0.85, "magnetic_order": "ferromagnetic", "kind_of_order_is_decided_in_this_method": false}, "notes_on_the_results": {"notes": ["Both edges belong to the majority spin.", "HSE06 with spin–orbit coupling isn't set up here for magnets. The change that the coupling makes in r²SCAN+rVV10 would leave a gap of 2.35 eV, but what it does to this partly filled shell there needn't hold in HSE06.", "The remaining notes are on the crystal's structure and ground state.", "The ground state's moments on plutonium are the spins alone, without the orbital moments that spin–orbit coupling brings. The real moments on plutonium, and their order, may be quite different, or they may vanish.", "The magnetic order is undecided, since the lowest states are too close to rank with confidence. The spins lie 7.0 Å or more apart and hardly couple, so they would be paramagnetic at all but the lowest temperatures."]}, "run_times": {"this_property": ["HSE06 single point with band energies, 2 runs (12 atoms, 3×3×3 k-mesh, bands at 7 k-points, spin-polarised): 4.4 to 6.6 min each on 16 vCPUs (Intel Xeon).", "PBEsol+U single point, 2 runs (12 atoms, 8 k-points, spin-polarised): 9 to 19 s each on 4 vCPUs.", "PBEsol+U search for the lowest filling of the orbitals (12 atoms, 8 k-points, spin-polarised, light settings): 50 s on 4 vCPUs (Intel Xeon).", "Together these used 3.0 vCPU-hours."]}}